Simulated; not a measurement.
{"formula": "Cs2ZnI4", "space_group": "Pnma", "property": "large polarons", "method": {"name": "r²SCAN+rVV10, by Fröhlich's model and Feynman's solution of it, from the band masses, the Born charges and the vibrations at Γ, with the response to a field in r²SCAN", "program": "dft", "known_error": "In our tests on six simple semiconductors and halides, the electrons' coupling lay within 20% of the value that follows from measurements in five (listed by Devreese, arXiv:cond-mat/0004497) and was half of it in CuCl (whose measured phonon we took from memory), and holes, edges of d or f bands and compounds of Pb, Bi or Po weren't tested."}, "notes": ["Spin–orbit coupling is left out. Where an edge is made of the levels of I, other than s levels, it can change that carrier's mass severalfold, and the other values change with the mass.", "Masses are in electron masses, at the polar phonons' energy from each band edge, and α is the Fröhlich coupling. The model leaves out short-range forces, which can trap a carrier whatever its α.", "The remaining notes are on the crystal's structure and ground state.", "The gap of a halide in r²SCAN+rVV10 is typically 25 to 35% too narrow, by our tests.", "With spin–orbit coupling a gap in r²SCAN+rVV10 is usually too narrow, so it needn't be nearer the real one than the gap without."], "caution": "Some of these results are doubtful; see the notes after them.", "values": {"electron_frohlich_coupling": null, "electron_polaron_binding_meV": null, "electron_polaron_mass_m_e": null, "hole_frohlich_coupling": null, "hole_polaron_binding_meV": null, "hole_polaron_mass_m_e": null, "mean_longitudinal_polar_phonon_meV": null}, "structure": {"cell": {"a": 10.803, "b": 8.212, "c": 14.241}, "sites": [["Cs", "4c", 0.0258, 0.25, 0.1633], ["Cs", "4c", 0.3684, 0.25, 0.8996], ["Zn", "4c", 0.263, 0.25, 0.578], ["I", "4c", 0.0023, 0.25, 0.8949], ["I", "4c", 0.1882, 0.25, 0.404], ["I", "8d", 0.1685, 0.5088, 0.6539]], "relaxed_in": "r²SCAN+rVV10", "starting_structure": "a calculated one from the Materials Project"}, "ground_state": {"method": "r²SCAN+rVV10", "program": "dft", "energy_above_hull_meV_per_atom": 0, "magnetic_order": "none"}, "notes_on_the_results": {"notes": ["A polar vibration is so soft that the coupling depends on small errors in the forces. The lowest polar one lies at 14 cm⁻¹, and its kinetic energy is 93% I. Adding (2.5 meV)² to the square of each vibration's energy changes the coupling by more than our limit of 8%.", "ε∞ is 3.31 and ε₀ is 8.16, and 1/ε∞ − 1/ε₀, as a mean over directions, is 0.178. The longitudinal polar modes that screen most lie between 3 and 24 meV. One mean stands for them only roughly. Of all this, only ε∞ counts as a value.", "Electrons, at Γ: the conductivity mass is 0.54, and α uses ⟨√m⟩² = 0.47. Summed over the polar modes, α is 5.44, and with a mean phonon of 8 meV the length √(ħ/2mω) is 32.1 Å. The polaron is bound by 46.3 meV, and its mass is 6.8. With the band's anisotropy, the coupling is taken to add to the polaron's mass as α = 6.83 would in a round band. The polaron's mass is unsure, since at so strong a coupling it rises steeply with any error in α, and the carrier may trap itself. None of these numbers for the electrons counts as a value, since they rest on that soft vibration.", "Holes, at Γ: the conductivity mass is 0.76, and α uses ⟨√m⟩² = 1.2. Summed over the polar modes, α is 8.68, and with a mean phonon of 8 meV the length √(ħ/2mω) is 20.0 Å. The polaron is bound by 85.4 meV, and its mass is 400. With the band's anisotropy, the coupling is taken to add to the polaron's mass as α = 13.69 would in a round band. By direction and band, the masses run from about 0.29 to 4.3 or more, so one mass stands for them only roughly. The polaron's binding and mass are unsure, since so strongly coupled a carrier may well trap itself and hop, which a large polaron's model doesn't describe. None of these numbers for the holes counts as a value, since they rest on that soft vibration.", "The lowest vibration at Γ, at 8 cm⁻¹, is too near zero to tell whether the crystal would distort.", "The remaining notes are on the crystal's structure and ground state.", "The ground state's band edges weren't searched for again with spin–orbit coupling, so its gap with that may be too wide."]}, "run_times": {"this_property": ["r²SCAN+rVV10 finite-difference Γ-point phonons with their ground state (28 atoms, 12 k-points): 6.9 min on 16 vCPUs (Intel Xeon).", "r²SCAN DFPT permittivity and Born charges with their ground state (28 atoms, 12 k-points, further k-points of its own for the field's response): 3.4 min on 16 vCPUs (Intel Xeon).", "r²SCAN+rVV10 single point with band energies, 3 runs (28 atoms, 12 k-points): from 17 s (bands at 8 k-points) to 72 s (bands at 56 k-points) on 16 vCPUs (Intel Xeon), summing to 1.8 min.", "Together these used 3.2 vCPU-hours."]}}